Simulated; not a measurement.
{"formula": "Ca2MnPt3Ga4", "space_group": "P-4m2", "property": "altermagnetism and spin splitting", "method": {"name": "r²SCAN", "program": "dft", "known_error": "Its classing of a given order agreed with a second analysis for all 137 antiferromagnets in our tests, so it is as sure as the calculated order and structure."}, "notes": ["In the calculated order, spins are opposed in half of the Mn–Mn pairs at 4.12 Å and in all at 5.83 Å. The real crystal's pattern can be another.", "The values leave out spin–orbit coupling.", "The remaining notes are on the crystal's structure and ground state.", "r²SCAN can give a metal moments that are too large, or that the real one lacks, and can choose the wrong order."], "caution": "The crystal's structure or ground state is in some doubt; see the notes after the results.", "values": {"is_altermagnet": false, "largest_spin_moment_within_a_sphere_μB": 3.82}, "structure": {"cell": {"a": 4.125, "c": 11.004}, "sites": [["Ca", "2g", 0, 0.5, 0.2526], ["Mn", "1a", 0, 0, 0], ["Pt", "1b", 0.5, 0.5, 0], ["Pt", "2g", 0, 0.5, 0.6338], ["Ga", "1c", 0.5, 0.5, 0.5], ["Ga", "1d", 0, 0, 0.5], ["Ga", "2g", 0, 0.5, 0.8609]], "relaxed_in": "r²SCAN", "starting_structure": "a calculated one from the Alexandria database"}, "ground_state": {"method": "r²SCAN", "program": "dft", "energy_above_hull_meV_per_atom": 28, "magnetic_order": "antiferromagnetic"}, "notes_on_the_results": {"notes": ["It isn't an altermagnet, since a translation takes one spin's atoms to the other's, which makes the two spins' bands the same at every k-point. None of the orders that were searched is one.", "The remaining notes are on the crystal's structure and ground state.", "In its magnetic order, a distortion strains the crystal by up to 0.3% and shifts atoms by up to 0.01 Å, which is averaged out in the structure that is given."]}}